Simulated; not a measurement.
{"formula": "Ag2BeGeS4", "space_group": "I-4", "property": "lattice thermal conductivity", "of": {"temperature_K": 300}, "method": {"name": "the phonons' Boltzmann equation with three-phonon, four-phonon and isotope scattering, and wave-like tunnelling between branches, on forces from r²SCAN", "program": "The DFT code, phono3py 4.13 and FourPhonon 1.3, with our own scripts for the force constants", "known_error": "In our test of r²SCAN near 300 K on 44 crystals that are bonded in three dimensions, it lay typically 13% above single crystals' measured values and 50% above polycrystals', and one in ten was off by a factor of 2."}, "notes": ["The crystal is taken as perfectly ordered, and any mixing of its elements on one kind of site, as in a solid solution, would usually lower the conductivity, and greatly if their masses differ widely.", "The conductivity is a mean over directions, for the perfect lattice as it is at 0 K, whether or not that survives to this temperature.", "The force constants were fitted to the forces in 178 randomly displaced supercells, with Born charges found by perturbation theory with r²SCAN.", "The strongest bonds set the cubic forces' share, which says little of a loosely held atom.", "The carriers' medians are weighted by the heat that each mode carries, and that of the free path needn't be the product of the other two. These medians follow whichever modes still carry the heat, so more scattering can raise them.", "Branches are counted from the lowest at each wavevector.", "The phonons' mesh has 1,210 wavevectors, and a listed mode's share of the heat is that of all its equivalent wavevectors together. The modes nearest Γ also stand for the longer waves that the mesh misses, so their shares, and those of the lowest frequencies, depend on the mesh. The four-phonon rates are sampled at random, so the lifetime and share of a mode that is scattered mostly that way can be far off.", "Tunnelling between branches is in the conductivity, and is left out of the shares of the heat and of the medians. Tunnelling isn't calculated again for any figure in grains, with one isotope or without four-phonon scattering.", "The grains' walls are taken to scatter every phonon.", "Wavevectors q are in the reciprocal axes of the conventional cell.", "The remaining notes are on the crystal's structure and ground state.", "r²SCAN puts Cu's and Ag's filled d levels too high, so such a compound's gap is typically 0.6 to 1.1 eV too narrow, and can close."], "values": {"conductivity_W_per_m_K": 1.1, "conductivity_by_axis_W_per_m_K": {"a": 1.2, "b": 1.2, "c": 0.94}, "isotopically_pure_conductivity_W_per_m_K": 1.1, "conductivity_in_100_nm_grains_W_per_m_K": 0.88, "lattice_thermal_diffusivity_mm2_per_s": 0.6, "isochoric_heat_capacity_MJ_per_m3_K": 1.84, "heat_carriers": {"median_free_path_nm": 13, "median_speed_km_per_s": 1.6, "median_lifetime_ps": 7.8, "percent_of_heat_capacity_that_carries_half_the_heat": 0.93}, "frequency_below_which_heat_is_carried_cm-1": {"50%": 36, "90%": 132}, "percent_of_heat_by_frequency_cm-1": {"0 to 25": 26, "25 to 50": 45, "50 to 75": 13, "75 to 100": 1, "100 to 125": 3, "125 to 150": 4, "150 to 175": 0, "175 to 200": 1, "200 to 225": 3, "over 225": 4}, "percent_of_heat_by_branch": {"1": 22, "2": 29, "3": 17, "4": 5, "5": 8, "6": 4, "7 to 24": 16}, "modes_that_carry_the_most_heat": [{"branch": 2, "at": "q = (1/11, 0, 0)", "equivalent_wavevectors": 4, "frequency_cm-1": 14, "speed_km_per_s": 2.6, "lifetime_ps": 77, "percent_of_heat": 7.5}, {"branch": 3, "at": "q = (1/11, 0, 0)", "equivalent_wavevectors": 4, "frequency_cm-1": 25, "speed_km_per_s": 4.5, "lifetime_ps": 17, "percent_of_heat": 5.0}, {"branch": 3, "at": "q = (0, 0, 1/5)", "equivalent_wavevectors": 2, "frequency_cm-1": 28, "speed_km_per_s": 3.7, "lifetime_ps": 36, "percent_of_heat": 4.8}, {"branch": 1, "at": "q = (1/11, 0, 1/5)", "equivalent_wavevectors": 8, "frequency_cm-1": 15, "speed_km_per_s": 1.7, "lifetime_ps": 38, "percent_of_heat": 3.5}, {"branch": 2, "at": "q = (2/11, 0, 0)", "equivalent_wavevectors": 4, "frequency_cm-1": 27, "speed_km_per_s": 2.3, "lifetime_ps": 47, "percent_of_heat": 2.8}, {"branch": 1, "at": "q = (1/11, 1/11, 1/5)", "equivalent_wavevectors": 8, "frequency_cm-1": 19, "speed_km_per_s": 1.8, "lifetime_ps": 21, "percent_of_heat": 1.8}, {"branch": 5, "at": "q = (2/11, 0, 0)", "equivalent_wavevectors": 4, "frequency_cm-1": 47, "speed_km_per_s": 3.5, "lifetime_ps": 10, "percent_of_heat": 1.4}, {"branch": 1, "at": "q = (1/11, 0, 0)", "equivalent_wavevectors": 4, "frequency_cm-1": 11, "speed_km_per_s": 2.1, "lifetime_ps": 20, "percent_of_heat": 1.3}], "heat_capacity_weighted_anharmonic_linewidth_percent_of_frequency": 3.5, "cubic_forces_at_classical_thermal_displacements_percent_of_harmonic": 20, "four_phonon_percent_of_heat_carrying_phonons_scattering": 32, "tunnelling_percent_of_conductivity": 12}, "structure": {"cell": {"a": 5.67, "c": 9.837}, "sites": [["Ag", "2a", 0, 0, 0], ["Ag", "2c", 0, 0.5, 0.25], ["Be", "2b", 0, 0, 0.5], ["Ge", "2d", 0, 0.5, 0.75], ["S", "8g", 0.194, 0.2426, 0.6193]], "relaxed_in": "r²SCAN", "starting_structure": "a calculated one, made by putting other elements into a structure from the Materials Project or the Crystallography Open Database and relaxing it with the learned potential PET-OMat"}, "ground_state": {"method": "r²SCAN", "program": "dft", "energy_above_hull_meV_per_atom": 0, "magnetic_order": "none"}, "notes_on_the_results": {"notes": ["The conductivity would be 55% higher without four-phonon scattering, and unchanged in the relaxation-time approximation.", "Our own correction for the longest sound waves, which phono3py's mesh samples poorly, gives 11% of the conductivity.", "A separate calculation of its harmonic spectrum, by frozen waves, found no imaginary mode at its own wavevectors."]}, "run_times": {"this_property": ["Drawing of randomly displaced supercells: 1 s on 4 vCPUs (Intel Xeon).", "r²SCAN single point, 66 runs: from 7 s (40 atoms, 9 k-points) to 15 s (40 atoms, 12 k-points) on 16 vCPUs (AMD EPYC), summing to 9.9 min.", "r²SCAN single point, 116 runs: from 9 s (24 atoms, 12 k-points) to 34 s (40 atoms, 2×2×2 k-mesh) on 4 vCPUs (AMD EPYC), summing to 33 min.", "r²SCAN DFPT permittivity and Born charges with their ground state (8 atoms, 5×5×5 k-mesh, 5×5×5 k-mesh for the density and further k-points of its own for the field's response): 14 s on 16 vCPUs (AMD EPYC).", "phono3py and FourPhonon, phonon Boltzmann transport with three-phonon scattering and randomly sampled four-phonon processes, after a fit of force constants to given forces (8 atoms, 1,210 three-phonon q-points): 2.1 min on 16 vCPUs (Intel Xeon).", "Together these used 5.5 vCPU-hours."]}}